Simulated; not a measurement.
{"formula": "Sr2Pd2Si", "space_group": "Fdd2", "property": "optical response and colour of a metal", "method": {"name": "r²SCAN", "program": "dft", "known_error": "In our tests on 21 metals, its reflectance near 633 nm missed the measured one by 4 percentage points in the median, but by 19 to 28 in copper, TiN and AuAl₂, and in an earlier test by 38 in VN."}, "notes": ["The spectrum is that of independent particles, without local fields or spin–orbit coupling. The free electrons' damping isn't calculated, but taken as 0.1 eV. The transitions between bands are smeared by 0.1 eV, and their lifetimes, which would smooth peaks and dips, are left out.", "A reflectance is a flat surface's at normal incidence, and the colour is that of its mirror reflection in daylight. They and ε are means over polarisations. The film is free-standing and has that mean ε, and the sunlight is AM1.5G. The sphere is far smaller than the wavelength, and a value for a range is a mean over photon energy."], "caution": "Some of these results are doubtful; see the notes after them.", "structure": {"cell": {"a": 10.34, "b": 15.362, "c": 5.918}, "sites": [["Sr", "16b", 0.083, 0.202, 0], ["Pd", "16b", 0.0939, 0.1284, 0.4942], ["Si", "8a", 0, 0, 0.2861]], "relaxed_in": "r²SCAN", "starting_structure": "a guess, made by putting other elements into another crystal's structure, and relaxing or resizing it with learned potentials"}, "values": {"unscreened_plasma_energy_of_free_electrons_eV": null, "polarisation_of_plasmon_and_onset": "none, as they are those of the mean ε", "lowest_plasmon_eV": null, "interband_onset_eV": null, "reflectance_percent": {"450 nm": 43, "550 nm": 52, "633 nm": 56, "650 nm": 57}, "permittivity_at_633_nm": {"ε1": -4.3, "ε2": 15}, "interband_ε2": {"0.5 eV": 48, "0.75 eV": 36, "1 eV": 40, "1.25 eV": 30, "1.5 eV": 23, "2 eV": 14, "3 eV": 7.4, "5 eV": 5.2}, "plasmonic_quality_−ε1/ε2_at_633_nm": 0.3, "colour_CIELAB": {"L*": 77, "a*": 0, "b*": 9, "C*": 9}, "sunlight_absorbed_by_an_opaque_piece_percent": 46, "daylight_through_a_10_nm_film_percent": 36, "width_of_hyperbolic_range_eV": 0.0, "absorption_of_a_small_sphere_in_water_um2_per_um3": {"400 to 700 nm": 25, "700 to 1350 nm": 5.0}, "mean_interband_ε2_from_800_to_2500_nm": 35}, "ground_state": {"method": "r²SCAN", "program": "dft", "energy_above_hull_meV_per_atom": 0, "magnetic_order": "none"}, "notes_on_the_results": {"notes": ["In this method it is a semimetal, whose few free carriers depend on how the Fermi level is smeared. Their plasma energy comes out about 1.2 eV (1.0 along a, 1.6 along b and 0.8 along c), which is too rough to count as a value, and the plasmon gets none either.", "Up to 8 eV, the mean ε₂ of the transitions between bands has a local peak of 49 at 0.5 eV. It is already over 1 at 0.3 eV, the lowest energy that is looked at, so no onset is given.", "At 633 nm, by axis, ε is −2.7 + 15i along a, −10 + 13i along b and −0.20 + 16i along c. Depending on the polarisation, it reflects 53% along a, 66% along b and 50% along c, a contrast of 16 points.", "The absorption of a small sphere of it in water has no strong, clear peak between 0.5 and 5 eV, but rises to 78 μm² per μm³ by 5 eV. The sphere's plasmon needs ε₁ near −3.5 and a small ε₂.", "From 2.53 eV to 4.11 eV, ε₁ is negative for one polarisation and positive for another, and that is the widest of several such stretches. But to count as hyperbolic it has to be larger in size than ε₂ in both, and no such range is 0.05 eV wide. Within that stretch it comes nearest at 3.24 eV, where ε is −0.03 + 7.6i along a, −2.4 + 5.6i along b and 2.6 + 7.5i along c.", "The remaining notes are on the crystal's structure and ground state.", "Learned potentials relaxed some other structures of this formula and put them higher, and DFT didn't calculate them, so one may still be lower."]}, "run_times": {"this_property": ["r²SCAN single point with independent-particle optics (10 atoms, 240 k-points, 120-point k-mesh for the optics, 168 bands, k·p interpolation between the k-points): 2.6 min on 4 vCPUs (AMD EPYC)."]}}